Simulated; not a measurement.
{"formula": "ScCo", "space_group": "Pm-3m", "property": "surface energy and work function", "of": {"face": "(1 1 0)", "termination": "ScCo, with ScCo at 2.23 Å beneath it as cut"}, "method": {"name": "r²SCAN on a slab", "program": "dft", "known_error": "In our r²SCAN tests on four faces of Fe and Ni, work functions were 0.25 to 1.0 eV too low, and Fe's mean surface energy matched measurement; other magnets' are untested."}, "notes": ["The slab was started in the crystal's magnetic order, and no other was tried at the face.", "The surface stress is rough: in our test on one face of a metal, it went from 0.8 to 1.9 N/m with the mesh and the thickness.", "The moments are sizes, for each element's outermost atoms, however deep those lie. Each is within a sphere whose radius is about 0.4 of its atom's shortest bond, so a change in that bond at the face changes the value by that alone.", "The cut breaks 28.9 Sc–Co (2.72 Å), 14.5 Co–Co (3.16 Å) and 14.5 Sc–Sc (3.16 Å) bonds per nm², for the two new faces together.", "The slab is bare and stoichiometric. A learned potential (PET-OMat) chose its cut and starting positions, from which r²SCAN relaxed it. A reconstruction may have been missed, and no other thickness was tried.", "The remaining notes are on the crystal's structure and ground state.", "r²SCAN can give a metal moments that are too large, or that the real one lacks, and can choose the wrong order."], "caution": "The crystal's structure or ground state is in some doubt; see the notes after the results.", "values": {"surface_energy_J_per_m2": 1.98, "work_function_eV": 4.2, "tensile_surface_stress_averaged_over_directions_N_per_m": 0.8, "outer_atoms_move_out_from_slab_middle_A": {"Sc": 0.01, "Co": -0.12}, "moment_within_spheres_of_topmost_atoms_μB": {"Co": 1.38}, "their_moment_within_spheres_in_the_crystal_μB": {"Co": 1.18}}, "structure": {"cell": {"a": 3.138}, "sites": [["Sc", "1a", 0, 0, 0], ["Co", "1b", 0.5, 0.5, 0.5]], "relaxed_in": "r²SCAN", "starting_structure": "a measured one from the Crystallography Open Database", "slab": {"atoms": 20, "thickness_A": 11.2, "surface_cell": {"a": 4.47, "b": 6.18, "gamma": 90.0}}}, "ground_state": {"method": "r²SCAN", "program": "dft", "energy_above_hull_meV_per_atom": 0, "magnetic_order": "antiferromagnetic"}, "notes_on_the_results": {"notes": ["The remaining notes are on the crystal's structure and ground state.", "In its magnetic order, a distortion strains the crystal by up to 1.5%, which is averaged out in the structure that is given."]}, "run_times": {"this_property": ["The learned potential PET-OMat, first guess at the structure, which DFT may not use (4 atoms): 9 s on 4 vCPUs (AMD EPYC).", "The learned potential PET-OMat, screening and relaxations of candidate slabs, 3 runs (at most 96 atoms): from 21 s (1 face) to 86 s (7 faces) on 16 vCPUs, summing to 2.7 min.", "r²SCAN relaxation in a fixed cell (20 atoms, 54 k-points, spin-polarised, cell with vacuum, 4 steps): 1.9 min on 4 vCPUs (AMD EPYC 9R45).", "r²SCAN relaxation in a fixed cell, 3 runs (spin-polarised, cell with vacuum): from 24 s (12 atoms, 144 k-points, 4 steps) to 21 min (48 atoms, 25 k-points, 8 steps) on 16 vCPUs, summing to 23 min.", "r²SCAN single point, 3 runs (spin-polarised): from 35 s (4 atoms, 3,564 k-points) to 9.7 min (20 atoms, 117 k-points, cell with vacuum) on 4 vCPUs, summing to 11 min.", "r²SCAN single point, 3 runs (spin-polarised): from 25 s (8 atoms, 1,782 k-points) to 90 s (24 atoms, 162 k-points, cell with vacuum) on 16 vCPUs (AMD EPYC), summing to 2.5 min.", "r²SCAN single point, 2 runs (spin-polarised): 6 s (8 atoms, 1,764 k-points) and 16 s (48 atoms, 49 k-points, cell with vacuum) on one H100 GPU.", "Together these used 8.5 vCPU-hours and 22 s of an H100.", "These runs were for 4 cuts of its faces together."]}}